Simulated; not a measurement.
{"formula": "CaAg2In", "space_group": "P6_3/mmc", "property": "Bader charges", "method": {"name": "r²SCAN, with Bader's analysis of the density", "program": "our DFT code", "known_error": "In our tests on over 100 crystals, our DFT code's and VASP's mean charges of an element differed by 0.01 e in the median, and by about 0.3 e at most, in perchlorates, where our DFT code's match a calculation with all the electrons."}, "notes": ["A Bader charge is not an oxidation state: in a salt it's usually smaller, and in an alloy it also counts how the atoms share the space.", "Our own script averages the atoms' charges, and gives any maximum of the density on a bond between two like atoms of a non-metal or metalloid to those atoms.", "Electrons between the atoms, as in an electride, count as an atom's unless the density has a maximum there."], "values": {"mean_charges_e": {"Ca": 1.41, "Ag": -0.69, "In": -0.02}, "mean_basin_volumes_Å3": {"Ca": 14.3, "Ag": 25.1, "In": 26.4}}, "structure": {"cell": {"a": 4.795, "c": 9.124}, "sites": [["Ca", "2c", "1/3", "2/3", 0.25], ["Ag", "4f", "1/3", "2/3", 0.5868], ["In", "2a", 0, 0, 0]], "relaxed_in": "r²SCAN", "starting_structure": "a calculated one from the Alexandria database"}, "ground_state": {"method": "r²SCAN", "program": "our DFT code", "energy_above_hull_meV_per_atom": 17, "magnetic_order": "none"}, "run_times": {"this_property": ["Our DFT code, r²SCAN single point with Bader charges (8 atoms, 726 k-points): 20 s on 4 vCPUs (AMD EPYC)."]}}